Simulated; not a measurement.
{"formula": "W2C", "space_group": "Pbcn", "property": "surface energy and work function", "of": {"face": "(0 0 1)", "termination": "half a plane of C, with W at 0.88 Å beneath it as cut"}, "method": {"name": "r²SCAN on a slab", "program": "dft", "known_error": "In our r²SCAN tests, work functions were 0.2 eV too low on average and up to 0.7 (37 faces of 16 crystals), and five elements' mean surface energies within 21% of measurement; compounds' are untested."}, "notes": ["The surface stress is rough: in our test on one face of a metal, it went from 0.8 to 1.9 N/m with the mesh and the thickness.", "The cut leaves half of one plane on each side, and a face that ends in a whole plane can have very different values.", "The cut breaks 41.8 W–W (2.90 to 3.02 Å) and 20.9 W–C (2.10 to 2.12 Å) bonds per nm², for the two new faces together.", "The slab is bare and stoichiometric. A learned potential (PET-OMat) chose its cut and starting positions, from which r²SCAN relaxed it. A reconstruction may have been missed, and no other thickness was tried.", "The values leave out spin–orbit coupling."], "structure": {"cell": {"a": 4.717, "b": 6.081, "c": 5.205}, "sites": [["W", "8d", 0.2443, 0.1236, 0.081], ["C", "4c", 0, 0.379, 0.25]], "relaxed_in": "r²SCAN", "starting_structure": "a calculated one from the Materials Project", "slab": {"atoms": 48, "thickness_A": 10.4, "surface_cell": {"a": 4.72, "b": 12.16, "gamma": 90.0}}}, "values": {"surface_energy_J_per_m2": 3.34, "work_function_eV": 5.23, "tensile_surface_stress_averaged_over_directions_N_per_m": 2.9, "outer_atoms_move_out_from_slab_middle_A": {"C": -0.13}}, "measured": ["Measured on W2C (phase not stated): work function 4.58 eV (thermionic emission).", "Measured on W2C (phase not stated): work function 3.85 eV (polycrystal, carburised W wire, phase presumed W2C, Richardson constant A = 0.35 A/cm2/K2, thermionic emission)."], "ground_state": {"method": "r²SCAN", "program": "dft", "energy_above_hull_meV_per_atom": 110, "magnetic_order": "none"}, "notes_on_the_results": {"notes": ["Another cut of this face gives 3.37 J/m², as the mean of its two sides.", "Another cut of this face gives 3.38 J/m², as the mean of its two sides."]}, "run_times": {"this_property": ["The learned potential PET-OMat, screening and relaxations of candidate slabs, 3 runs (at most 112 atoms): from 42 s (1 face) to 3.3 min (14 faces) on 16 vCPUs, summing to 4.8 min.", "r²SCAN relaxation in a fixed cell, 6 runs (cell with vacuum): from 56 s (24 atoms, 56 k-points, 5 steps) to 12 min (48 atoms, 30 k-points, 7 steps) on 16 vCPUs (AMD EPYC), summing to 33 min.", "r²SCAN single point, 11 runs: from 10 s (12 atoms, 1,452 k-points) to 1.8 min (48 atoms, 54 k-points, cell with vacuum) on 16 vCPUs, summing to 8.1 min.", "Together these used 12 vCPU-hours.", "These runs were for 6 cuts of its faces together."]}}